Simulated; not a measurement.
{"formula": "Ca3Y", "space_group": "P-6m2", "property": "altermagnetism and spin splitting", "method": {"name": "r²SCAN", "program": "dft", "known_error": "Its classing of a given order agreed with a second analysis for all 137 antiferromagnets in our tests, so it is as sure as the calculated order and structure."}, "notes": ["The remaining notes are on the crystal's structure and ground state.", "r²SCAN can give a metal moments that are too large, or that the real one lacks, and can choose the wrong order."], "caution": "The crystal's structure or ground state is in some doubt; see the notes after the results.", "structure": {"cell": {"a": 3.803, "c": 12.733}, "sites": [["Ca", "1a", 0, 0, 0], ["Ca", "2h", "1/3", "2/3", 0.2587], ["Y", "1b", 0, 0, 0.5]], "relaxed_in": "r²SCAN", "starting_structure": "a calculated one from the Alexandria database"}, "values": {"is_altermagnet": false, "largest_spin_moment_within_a_sphere_μB": 0.27}, "ground_state": {"method": "r²SCAN", "program": "dft", "energy_above_hull_meV_per_atom": 53, "magnetic_order": "antiferromagnetic"}, "notes_on_the_results": {"notes": ["In the calculated order, spins are parallel out to 11.41 Å, and opposed in all of the Y–Y pairs at 12.73 Å and in none at 13.17 Å. The real crystal's pattern can be another.", "It isn't an altermagnet, since a translation takes one spin's atoms to the other's, which makes the two spins' bands the same at every k-point. None of the orders that were searched is one.", "The remaining notes are on the crystal's structure and ground state.", "Another structure of this formula, one from Alexandria in space group P4/nmm, lies 16 meV per atom below the crystal."]}}